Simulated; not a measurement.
{"formula": "CaWO4", "space_group": "I4_1/a", "property": "relaxed structure and ground state", "method": {"name": "AM05", "program": "VASP 6.6.1", "in_general": "The crystal is relaxed with density functional theory in VASP, a plane-wave PAW code, using AM05, a GGA functional, with spin. DFT starts from a learned potential's guess (PET-MAD or PET-OMat) where that lies near the starting structure, and from the starting structure too where the guess goes far. A few collinear magnetic orders are tried wherever a moment survives, and the relaxation keeps the starting symmetry unless such an order lowers it. All this is at 0 K, for perfectly ordered crystals, without zero-point energy, spin–orbit coupling, a Hubbard U or long-range dispersion forces. VASP gives the energies, forces and stresses, and our own optimiser moves the atoms and the cell, with the stress corrected for the finite cutoff."}, "structure": {"origin_choice": 2, "cell": {"a": 5.246, "c": 11.333}, "sites": [["Ca", "4a", 0, 0.25, 0.125], ["W", "4b", 0, 0.25, 0.625], ["O", "16f", 0.1527, 0.008, 0.7113]], "relaxed_in": "AM05", "starting_structure": "a measured one from the Crystallography Open Database", "before_relaxation": {"space_group": "I4_1/a", "origin_choice": 2, "cell": {"a": 5.243, "c": 11.374}, "sites": [["Ca", "4a", 0, 0.25, 0.125], ["W", "4b", 0, 0.25, 0.625], ["O", "16f", 0.1488, 0.0038, 0.7159]]}}, "values": {"volume_Å3_per_atom": 13.0, "density_g_per_cm3": 6.13, "band_gap_eV": 4.13, "least_direct_gap_eV": 4.13, "magnetic_order": "none"}, "measured": ["Measured at an unlisted temperature: a = 5.243 Å and c = 11.374 Å (Hazen et al., Journal of Physics and Chemistry of Solids, 1985; COD 9009627). The relaxed volume is 0.2% smaller. In the measured cell, the relaxed fractional coordinates put every atom within 0.06 Å of its measured place."], "notes_on_the_results": {"notes": ["Relaxed CaWO₄: space group I4_1/a, 12 atoms in the primitive cell, 13.00 Å³ per atom, 6.13 g/cm³", "Neighbours: Ca has 8 O (4 at 2.43 and 4 at 2.47 Å) [CaO₈ triangular dodecahedron]. W has 4 O at 1.79 Å [WO₄ tetrahedron, angles 107 to 114°]. O has 1 W at 1.79 Å and 2 Ca at 2.43 and 2.47 Å. The shortest Ca–W distance is 3.71 Å, Ca–Ca 3.86 Å and W–W 3.86 Å.", "Elemental O couldn't be calculated in AM05, so there is no formation energy.", "Magnetism: no moments survive from a start with parallel spins.", "Band gap (AM05): 4.13 eV, direct, at Γ."]}, "run_times": {"this_calculation": ["VASP, AM05 single point, 2 runs (12 atoms): 60 s (128 k-points) and 2.3 min (32 k-points, spin-polarised, light settings) on 16 vCPUs.", "The learned potential PET-OMat, finite-difference Hessian to precondition DFT's relaxation (12 atoms): 9 s on 4 vCPUs (AMD EPYC).", "VASP, AM05 relaxation (12 atoms, 32 k-points, 4 steps): 1.7 min on 16 vCPUs (AMD EPYC).", "VASP, AM05 single point with band energies (12 atoms, 75 k-points, bands at 83 k-points): 4.6 min on 16 vCPUs (AMD EPYC).", "Together these used 2.6 vCPU-hours."]}}